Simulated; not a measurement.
{"formula": "ErSi2", "space_group": "P6/mmm", "property": "relaxed structure and ground state", "method": {"name": "BLYP", "program": "our DFT code", "in_general": "The crystal is relaxed with density functional theory in our DFT code, a plane-wave PAW code, using BLYP, a GGA functional, with spin. DFT starts from a learned potential's guess (PET-MAD or PET-OMat) where that lies near the starting structure, and from the starting structure too where the guess goes far. A few collinear magnetic orders are tried wherever a moment survives, and the relaxation keeps the starting symmetry unless such an order lowers it. All this is at 0 K, for perfectly ordered crystals, without zero-point energy, spin–orbit coupling, a Hubbard U or long-range dispersion forces.", "caveats": ["Holding 4f in the core can leave false steps in formation energy against La and Lu, which keep it in the valence. We haven't measured them in BLYP. A frozen 4f shell overstates the lanthanides' contraction. In our r²SCAN tests against measured cells, insulators' volumes were typically 2% too large with Pr or Nd and 1 to 2% too small with Dy to Tm, against 0.5% too large with Y, La or Lu.", "The real crystal lacks some of its Si. This is the ideal structure, with none missing.", "Our PAW files hold the 4f electrons of Er in the core, as those of a trivalent ion, so its 4f moments and levels are left out unless a method treats that shell by name."]}, "notes": ["Er is calculated as trivalent, with its 4f electrons held in the core, so their moment and levels are left out. Its PAW file is pslibrary's, regenerated by Quantum ESPRESSO 7.5's atomic code with an added f projector that was set by agreement with VASP.", "Holding 4f in the core can leave false steps in formation energy against La and Lu, which keep it in the valence. We haven't measured them in BLYP. A frozen 4f shell overstates the lanthanides' contraction. In our r²SCAN tests against measured cells, insulators' volumes were typically 2% too large with Pr or Nd and 1 to 2% too small with Dy to Tm, against 0.5% too large with Y, La or Lu."], "structure": {"cell": {"a": 4.161, "c": 3.975}, "sites": [["Er", "1a", 0, 0, 0], ["Si", "2d", "1/3", "2/3", 0.5]], "relaxed_in": "BLYP", "starting_structure": "a calculated one from the Materials Project", "before_relaxation": {"space_group": "P6/mmm", "cell": {"a": 4.07, "c": 3.862}, "sites": [["Er", "1a", 0, 0, 0], ["Si", "2d", "1/3", "2/3", 0.5]]}}, "values": {"volume_Å3_per_atom": 19.87, "density_g_per_cm3": 6.23, "formation_energy_eV_per_atom": -0.27, "band_gap_eV": 0.0, "magnetic_order_without_4f_moments": "none"}, "notes_on_the_results": {"notes": ["Relaxed ErSi₂: space group P6/mmm, 3 atoms in the primitive cell, 19.87 Å³ per atom, 6.23 g/cm³", "Neighbours: Er has 12 Si at 3.12 Å. Si has 3 Si at 2.40 Å and 6 Er at 3.12 Å. The shortest Er–Er distance is 3.97 Å.", "Formation energy: −0.270 eV per atom, from hcp Er (space group P6_3/mmc) and Si (space group Fd-3m).", "Magnetism: no moments. No lower state came from starting with parallel or opposed spins. Er's 4f moment is left out, since its 4f electrons are held in the core.", "Band gap (BLYP): none, so it is a metal. The density of states at the Fermi level, averaged over about 0.1 eV, is 0.65 per eV per atom."]}, "run_times": {"this_calculation": ["The learned potential PET-OMat, first guess at the structure, which DFT may not use (3 atoms): 8 s on 4 vCPUs (AMD EPYC).", "Our DFT code, BLYP single point, 11 runs: from 1 s (3 atoms, 10×10×10 k-mesh, light settings) to 18 s (6 atoms, 500 k-points, spin-polarised, light settings) on 4 vCPUs, summing to 59 s.", "Our DFT code, BLYP relaxation, 2 runs (3 atoms): 31 s (810 k-points, 7 steps) and 53 s (4,352 k-points, 5 steps) on 4 vCPUs (Intel Xeon).", "Our DFT code, BLYP single point with band energies (3 atoms, 10×10×10 k-mesh, bands at 288 k-points): 5 s on 4 vCPUs (Intel Xeon).", "Together these used 10 vCPU-minutes."]}}